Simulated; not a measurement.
{"formula": "HgIn4As4Se", "space_group": "R3m", "property": "point defect", "of": {"defect": "Mg on In's site", "site": ["In", "3a", 0, 0, 0.5965]}, "method": {"name": "r²SCAN+rVV10 supercell at one k-point, searched from several starting structures in PBEsol, corrected for its size, and set against HSE06's band edges", "program": "VASP 6.6.1, with our DFT code for the band edges and the permittivity, and pydefect 0.10.1 for the correction", "known_error": "Twenty-four acceptors' levels were 0.26 eV from measured ones on average, and mostly too deep; formation energies were 0.5 eV off for Schottky and Frenkel pairs, nearly all in halides, and a like calculation of neutral oxygen vacancies was 0.8 eV off; those tests had no host whose gap r²SCAN closes."}, "caution": "Some of these results are doubtful; see the notes after them.", "values": {"host_band_gap_eV": 0.3, "stable_charges": [0, -1], "transition_levels": [{"charges": "0/-1", "above_valence_band_eV": 0.03, "below_conduction_band_eV": 0.27, "kind": "shallow acceptor"}], "formation_energy_with_fermi_level_at_valence_band_top_eV": {"0": 1.54, "-1": 1.57}, "formation_energy_with_fermi_level_in_mid_gap_eV": 1.42, "growth_for_these_energies": {"favours_the_defect": "most", "chemical_potentials_from_elements_at_0_K_eV": {"Mg": -2.34, "In": -0.72}, "in_equilibrium_with": ["the phases into which the crystal would decompose, in its place", "elemental As", "elemental Hg", "solid HgIn₃AsSe₄ (structure by analogy)", "solid MgIn₂Se₄ from the Materials Project"]}}, "structure": {"cell": {"a": 4.304, "c": 52.931}, "sites": [["Hg", "3a", 0, 0, 0], ["In", "3a", 0, 0, 0.1972], ["In", "3a", 0, 0, 0.3978], ["In", "3a", 0, 0, 0.5965], ["In", "3a", 0, 0, 0.7975], ["As", "3a", 0, 0, 0.0483], ["As", "3a", 0, 0, 0.2471], ["As", "3a", 0, 0, 0.4477], ["As", "3a", 0, 0, 0.8474], ["Se", "3a", 0, 0, 0.6458]], "relaxed_in": "r²SCAN+rVV10", "starting_structure": "a calculated one, made by putting other elements into a structure from the Materials Project or the Crystallography Open Database and relaxing it with the learned potential PET-OMat"}, "ground_state": {"method": "r²SCAN+rVV10", "program": "our DFT code", "energy_above_hull_meV_per_atom": 10, "magnetic_order": "none"}, "notes_on_the_results": {"notes": ["Charges from +1 to −1 were calculated, in a supercell of 70 atoms whose images lie 11.4 Å apart. There, at one mean-value k-point, away from Γ, VASP relaxed twelve defect structures with PBEsol, and then, with r²SCAN+rVV10, the best at each charge that the defect held. A relaxation stops, often at its first step in the second functional, once it is predicted to gain under 4 meV more in the first or 8 meV in the second, and that gain is counted. One that runs out of steps may have up to 50 meV left. The size correction (after Kumagai and Oba) uses a static permittivity of 14.5 to 15.3 by axis, from our DFT code's perturbation theory with r²SCAN. That functional gives this crystal next to no gap, so the permittivity is a rough one, from a coarse k-mesh that avoids the points of high symmetry. Of three sites it is on the one that is lowest at a charge of −1, by 0.29 and 0.39 eV in PBEsol. Its other charges were started only there, and on another site its levels may differ. Of the four sites that In has, only three were calculated.", "Aligned by the mean electrostatic potential, HSE06's valence-band top lies 0.15 eV below r²SCAN+rVV10's, and its conduction-band bottom 0.14 eV above r²SCAN+rVV10's, whose gap is 0.01 eV with the supercell's settings. Since its bands meet or nearly do, r²SCAN+rVV10's edges needn't be the same states as HSE06's, so whatever rests on them is rough. Spin–orbit coupling is left out, and may narrow that gap by up to a few tenths of an eV. Unless it is said below, a deep level stays put while those edges move, so its depth changes by that edge's shift.", "The level (0/−1) is shallow: no deeper state of its hole was found by a search that began in PBEsol, and a hydrogen-like model with a calculated band mass of 0.51 free-electron masses binds it by roughly 0.031 eV.", "At a charge of −1, it has 1 Se at 2.50 Å and 3 As at 2.58 Å, where In had 1 Se at 2.60 Å and 3 As at 2.63 Å.", "These energies put the crystal 10 meV per atom above its competing phases of other formulas, which is within the functional's error, so it is taken as level with them, which narrows the chemical potentials' range or fixes them.", "With the Fermi level at the valence-band top, the formation energy is 2.40 eV at a charge of +1. By these runs that charge is never stable, and in a larger cell the defect may not keep it.", "With so narrow a gap in r²SCAN the bands are far from parabolic, so the band mass is rough, and so is a shallow level's depth. Only the nearest neighbours are listed, so longer bonds may be left out.", "The remaining notes are on the crystal's structure and ground state.", "The ground state's bands, in r²SCAN+rVV10, touch or overlap only slightly, and that functional can close a real gap."]}, "run_times": {"this_property": ["Our DFT code, r²SCAN single point, 2 runs (10 atoms): 14 s (49 k-points) and 35 s (361 k-points) on 4 vCPUs (AMD EPYC).", "Our DFT code, r²SCAN single point with band energies, 2 runs (10 atoms, 196 k-points): 16 s (bands at 88 k-points) and 42 s (bands at 280 k-points) on 16 vCPUs (AMD EPYC).", "Our DFT code, r²SCAN single point with band energies (10 atoms, 196 k-points, bands at 3 k-points): 23 s on 4 vCPUs (AMD EPYC).", "Our DFT code, HSE06 single point (10 atoms, 64 k-points): 71 s on 16 vCPUs (AMD EPYC).", "Our DFT code, HSE06 single point with band energies, 2 runs (10 atoms, 64 k-points, bands at 3 k-points): 86 s to 1.9 min each on 16 vCPUs (AMD EPYC).", "Our DFT code, r²SCAN single point with band energies (10 atoms, 100 k-points, bands at 4 k-points): 10 s on 4 vCPUs (AMD EPYC).", "Our DFT code, r²SCAN DFPT permittivity and Born charges with their ground state (10 atoms, 25 k-points): 10 min on 4 vCPUs (Intel Xeon Platinum 8488C).", "Our DFT code, r²SCAN DFPT Γ-point phonons with their ground state (10 atoms, 25 k-points): 34 min on 4 vCPUs (AMD EPYC).", "pydefect, finite-size charge corrections, 11 runs: 2 to 4 s each on 4 vCPUs (AMD EPYC), summing to 29 s.", "Its runs, timed or not, include those on the perfect crystal, and any on an element, but not those behind its hull of competing phases."]}}